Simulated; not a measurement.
{"formula": "Rb2Bi2(SeO3)3F2", "space_group": "Cm", "property": "a calculation that gave no result", "of": {"calculation": "a search for hops corrected by DFT", "settings": {"ion": "Rb", "by": "interstitial", "directions": 1}}, "method": {"name": "a search for hops corrected by DFT, for the crystal as relaxed in r²SCAN", "program": "UPET 0.3.1, and the DFT code"}, "notes": ["The remaining notes are on the crystal's structure and ground state.", "With spin–orbit coupling a gap in r²SCAN is usually too narrow, so it needn't be nearer the real one than the gap without."], "structure": {"cell": {"a": 13.189, "b": 5.971, "c": 7.719, "beta": 92.91}, "sites": [["Rb", "2a", 0, 0, 0], ["Rb", "2a", 0.4246, 0, 0.3419], ["Bi", "2a", 0.1151, 0, 0.5226], ["Bi", "2a", 0.7115, 0, 0.1821], ["Se", "2a", 0.3088, 0, 0.8973], ["Se", "2a", 0.6117, 0, 0.7498], ["Se", "2a", 0.8432, 0, 0.5623], ["O", "2a", 0.1878, 0, 0.8135], ["O", "2a", 0.5843, 0, 0.9635], ["O", "2a", 0.9415, 0, 0.4246], ["O", "4b", 0.0378, 0.2849, 0.6683], ["O", "4b", 0.2723, 0.2842, 0.4775], ["O", "4b", 0.3092, 0.2237, 0.0357], ["F", "4b", 0.0973, 0.2522, 0.2669]], "relaxed_in": "r²SCAN", "starting_structure": "a measured one from the Crystallography Open Database"}, "ground_state": {"method": "r²SCAN", "program": "dft", "energy_above_hull_meV_per_atom": 0, "magnetic_order": "none"}, "notes_on_the_results": {"notes": ["No barrier is given for interstitial Rb, since one candidate hop's saddle wasn't reached or wasn't sought, and the learned potential's rough energy halfway along it, 0.29 eV in this supercell, leaves open that this hop gives a lower path, once 0.14 eV is allowed for that energy's error. The search ran in the learned potential PET-MAD, in a supercell of 72 atoms that repeats every 9.8 Å, with the crystal's lattice held. The interstitial is made by adding Rb⁺, against a uniform background charge. As the potential relaxes it in this supercell, without DFT, the interstitial can rest in several forms. Form A is at (0.16, 0.00, 0.13), with 2 F at 2.60 Å and 5 O at 2.71 to 3.01 Å. Form B, which is as low, is at (0.72, 0.50, 0.19), with 2 F at 2.61 Å and 5 O at 2.67 to 2.99 Å. Form C, which is 0.04 eV higher, is a pair of Rb atoms 3.00 Å apart that share one Rb2 site. In r²SCAN, form B is the lowest, and form C is 0.08 eV higher and form A is 0.10 eV higher. Energies are counted from the interstitial's lowest form, and the potential's values, in the same supercell, are in brackets. Those values, all of the potential's other figures below and the lengths of the hops come from structures that the potential relaxed and DFT didn't. The interstitial's hops calculated in r²SCAN are one from form C to form A, in which 3 atoms move together, by 4.04, 2.23 and 1.70 Å, with its saddle at 0.37 eV (0.36); one from form C to form A, in which 3 atoms move together, by 2.88, 2.23 and 1.70 Å, at 0.37 eV (0.37); one from form B to form C, in which 3 atoms move together, by 3.22, 2.88 and 1.70 Å, at 0.38 eV (0.36); one from form C to form C, in which 3 atoms move, but not in step, by 4.62, 1.70 and 1.70 Å, at 0.38 eV (0.37). For the lowest interstitial and the form that is 0.08 eV higher, DFT's energy is that of a structure which the potential relaxed and DFT didn't. The potential's own energies, on structures that it relaxed and DFT didn't, give 0.36 eV in this supercell. Taken as they stand, DFT's give a path along b at 0.37 eV. That figure is at best an upper limit, and doesn't count as a value. The path also needs 1 other kind of hop, with a lower saddle, which only the potential calculated. The potential's own figures are also in doubt, since the top of a hop that may decide the barrier changes from 0.36 to 0.52 eV between supercells of 72 and 288 atoms. Within one search, any second potential only recalculates the energies, with no atom moved, and its figures aren't given here.", "The remaining notes are on the crystal's structure and ground state.", "Without spin–orbit coupling, a wide gap in r²SCAN of an oxide of Bi is typically within about 10% of the measured edge of absorption."]}, "run_times": {"this_calculation": ["The learned potential PET-MAD, relaxations and nudged elastic bands for an interstitial's hops, then single points of the smaller cell in PET-OMat (73 atoms, at least 37 paths, minima and saddles relaxed again with 289 atoms): 5.1 h on 16 vCPUs (AMD EPYC).", "The learned potential PET-MAD, finite-difference Hessian to precondition DFT's steps, 7 runs (73 atoms): 54 to 87 s each on 4 vCPUs (AMD EPYC), summing to 8.3 min.", "r²SCAN single point, 12 runs (73 atoms, 1 k-point, charged cell): 23 to 31 s each on 4 vCPUs (AMD EPYC), summing to 5.3 min.", "Together these used 82 vCPU-hours."]}}